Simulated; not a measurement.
{"formula": "Zn4TeSe3", "space_group": "P-43m", "property": "orbital make-up of the electronic states", "method": {"name": "r²SCAN+rVV10, with Löwdin's projections of the states", "program": "our DFT code", "known_error": "In our tests on 61 crystals, our DFT code and VASP agreed within 0.05 eV on a centre and 1 point on a share nine times in ten, but another choice of orbitals often changes a share by 10 to 60% of itself, and typically moves a centre by 0.1 eV, or by 0.3 for an early metal's d and 0.7 for a metal's p."}, "notes": ["Our DFT code projects the states on free atoms' orbitals, made orthogonal by Löwdin's method, and our own script averages over energy, so counts and shares are approximate.", "A shell's centre is the mean energy of the middle 80% of its filled states, over all its element's atoms, and its marks are the means around their 10% and 90% points. Its count includes its share of the bonds, so a formally empty shell has one too.", "In our tests against measurement (in arXiv:1505.05245 and arXiv:2007.11150), r²SCAN put the d states of Zn and Cd 1.6 to 3.2 eV too high.", "Energies are from the valence-band top, and states are counted down to −17 eV. A shell may have gaps between its marks, so its centre is a mean and needn't be a level. Weight in a distant band can pull a mark far out, and the centre too.", "The shares of the highest filled and the lowest empty state are means over any states that are degenerate with them. Those within 0.3 eV can differ, since a flatter band nearby can outweigh that state.", "These states are calculated without spin–orbit coupling, which would split Se 4p and Te 5p.", "The remaining notes are on the crystal's structure and ground state.", "The gap in r²SCAN+rVV10 is typically 20 to 30% too narrow, by our tests.", "With spin–orbit coupling a gap in r²SCAN+rVV10 is usually too narrow, so it needn't be nearer the real one than the gap without."], "caution": "Some of these results are doubtful; see the notes after them.", "values": {"filled_shells": {"Zn 3d": {"electrons_per_atom": 10.0, "centre_eV": -6.62, "lower_mark_eV": -6.8, "upper_mark_eV": -6.2}, "Te 5s": {"electrons_per_atom": 1.9, "centre_eV": -11.0, "lower_mark_eV": -11.1, "upper_mark_eV": -7.4}, "Te 5p": {"electrons_per_atom": 5.1, "centre_eV": -2.16, "lower_mark_eV": -5.3, "upper_mark_eV": -0.6}, "Se 4p": {"electrons_per_atom": 5.2, "centre_eV": -2.72, "lower_mark_eV": -5.6, "upper_mark_eV": -1.0}}, "shares_within_0.3_eV_of_the_valence_band_top_percent": {"Se 4p": 58, "Te 5p": 33, "Zn 3d": 6, "the rest": 3}, "shares_within_0.3_eV_of_the_conduction_band_bottom_percent": {"Se 4p": 6, "Te 5s": 6, "Te 5p": 1, "the rest": 87}, "shares_of_the_highest_filled_state_percent": {"Se 4p": 59, "Te 5p": 33, "Zn 3d": 6, "the rest": 2}, "shares_of_the_lowest_empty_state_percent": {"Te 5s": 7, "the rest": 93}}, "structure": {"cell": {"a": 5.754}, "sites": [["Zn", "4e", 0.2591, 0.2591, 0.2591], ["Te", "1a", 0, 0, 0], ["Se", "3c", 0, 0.5, 0.5]], "relaxed_in": "r²SCAN+rVV10", "starting_structure": "an ordered model of a disordered alloy, made by putting other elements into a structure from the Materials Project or the Crystallography Open Database and relaxing it with the learned potential PET-OMat"}, "ground_state": {"method": "r²SCAN+rVV10", "program": "our DFT code", "energy_above_hull_meV_per_atom": 20, "magnetic_order": "none"}, "notes_on_the_results": {"notes": ["At the conduction-band bottom the band is so light that few k-points lie near it, so the shares within 0.3 eV of it may be off by 10 points.", "The rest of the states lies in shells that aren't named, such as most elements' outer s, or in no orbital, as between the atoms. At the conduction-band bottom it is so large that the named shells are a poor description. Most metals' empty p shells aren't projected on, so their neighbours' counts and shares take in part of that weight."]}, "run_times": {"this_property": ["Our DFT code, r²SCAN+rVV10 single point with density of states (8 atoms, 5×5×5 k-mesh, 10×10×10 k-mesh for the density of states): 13 s on 16 vCPUs (AMD EPYC)."]}}